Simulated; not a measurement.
{"formula": "SrC2", "space_group": "I4/mmm", "property": "relaxed structure and ground state", "method": {"name": "r²SCAN+D4", "program": "dft", "in_general": "The crystal is relaxed with density functional theory in a plane-wave PAW code, using r²SCAN+D4, with spin. That is r²SCAN, a meta-GGA functional, with the D4 correction for dispersion forces. DFT starts from a learned potential's guess (PET-MAD or PET-OMat) where that lies near the starting structure, and from the starting structure too where the guess goes far. A few collinear magnetic orders are tried wherever a moment survives, and the relaxation keeps the starting symmetry unless such an order lowers it. All this is at 0 K, for perfectly ordered crystals, without zero-point energy, spin–orbit coupling or a Hubbard U. D4 adds an attraction between pairs of atoms, whose strength goes by their elements, their numbers of neighbours and their estimated charges, and a term for triples. For many elements the pairs' strength can change abruptly with the number of neighbours, which put steps of up to 40 meV per atom in the energies of their measured crystals as we scaled the cells. Such steps turned up with Be, Na, Mg, K, Ca, Cr, Mn, Fe, Co, Ni, Rb, Sr, Tc, Ru, Pd, In, Sn, Cs, Ba, Eu, Re, Os, Tl and Pb, though seldom with some of them. Smaller ones, of up to about 7 meV per atom, also turned up with some of the other elements, most often Mo and W."}, "notes": ["The dispersion term of r²SCAN+D4 can change abruptly with an atom's number of neighbours. As we scaled measured crystals' cells, this put steps of up to 14 meV per atom in the energies of some with Sr. We didn't check this crystal or its elements' references for such a step. One could make its cell and energy wrong."], "values": {"volume_Å3_per_atom": 18.91, "density_g_per_cm3": 3.27, "formation_energy_eV_per_atom": -0.125, "band_gap_eV": 1.98, "least_direct_gap_eV": 2.78, "magnetic_order": "none"}, "structure": {"cell": {"a": 4.088, "c": 6.792}, "sites": [["Sr", "2a", 0, 0, 0], ["C", "4e", 0, 0, 0.4078]], "relaxed_in": "r²SCAN+D4", "starting_structure": "a calculated one from the Materials Project", "before_relaxation": {"space_group": "I4/mmm", "cell": {"a": 4.098, "c": 6.813}, "sites": [["Sr", "2a", 0, 0, 0], ["C", "4e", 0, 0, 0.4079]]}}, "notes_on_the_results": {"notes": ["Relaxed SrC₂: space group I4/mmm, 3 atoms in the primitive cell, 18.91 Å³ per atom, 3.27 g/cm³", "Neighbours: Sr has 10 C (2 at 2.77 and 8 at 2.96 Å). C has 1 C at 1.25 Å and 5 Sr (1 at 2.77 and 4 at 2.96 Å).", "Formation energy: −0.125 eV per atom, from fcc Sr (space group Fm-3m, ferromagnetic in r²SCAN+D4, unlike the real metal; the moments lower it by about 8 meV per atom) and graphite (space group P6_3/mmc).", "Magnetism: no moments survive from a start with parallel spins.", "Band gap (r²SCAN+D4): 1.98 eV, indirect, from a point near k = (0.02, 0, 0.79) to the zone-boundary point k = (0.5, 0.5, 0). The least direct gap is 2.78 eV, at the zone-boundary point k = (0.5, 0.5, 0). Here k is in the reciprocal axes of the conventional cell."]}, "run_times": {"this_calculation": ["r²SCAN+D4 single point, 2 runs (3 atoms): 2 s (9×9×9 k-mesh) and 5 s (144 k-points, spin-polarised) on 4 vCPUs (Intel Xeon).", "r²SCAN+D4 relaxation (3 atoms, 144 k-points, 4 steps): 4 s on 4 vCPUs (Intel Xeon).", "r²SCAN+D4 single point with band energies, 3 runs (3 atoms, 144 k-points): from 1 s (bands at 12 k-points) to 3 s (bands at 16 k-points) on 4 vCPUs, summing to 6 s.", "Together these used 68 vCPU-seconds."]}}